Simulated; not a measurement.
{"property": "migration barrier, by several methods", "host": "Si3N4", "host_structure": "β-phase", "defect": "interstitial Ga", "charge": 1, "unpaired_electrons": 0, "definition": "The highest point of the lowest path that was found on which the guest can travel without end in at least one direction, counted from the defect's lowest form (a form is a relaxed local minimum), at a fixed charge and spin. As for diffusion in equilibrium, the path needn't pass through that form, though a guest that starts there has to get out of it first. The guest may take a host atom's site while that atom stays beside it (within 3.3 Å for the lowest form, unless the path has a lower one, and about 4.3 Å on the way, or 0.3 Å more in the larger cell). It leaves out the energy to form the defect, and any trapping at others. That path is r²SCAN's, for travel along [0 0 1]. A rough first look in r²SCAN tried the charges +3 and +1. This one was taken as the lowest of those over part of the gap. It needn't be the stable one at a given Fermi level.", "in_every_method": "The structures are r²SCAN's, in fixed supercells on the host's r²SCAN lattice, and the other methods' values are at those. A method shares the doubts of those that it builds on. There is no zero-point, thermal or spin–orbit term, and the two functionals have no added dispersion term. The values are for supercells with no spin polarisation, and a state with opposite moments on two parts of the defect can be lower. A charged cell has a uniform background, and no correction, which would nearly cancel in a barrier.", "check_against_measurements": "Only the two functionals were set against measurements of anything like this defect. The search can miss a lower form or path, which no later method would mend, and a measured barrier can include trapping or be along a harder direction.", "methods": [{"method": "r²SCAN", "program": "dft", "how": "Plane-wave PAW DFT, on the host's r²SCAN lattice, with the supercell fixed and all atoms free. Forms were relaxed from many starts and joined by climbing-image elastic bands, in r²SCAN at 420 eV, in 126 sites with one mean-value k-point. The search then went on from its low forms and hops in 280 sites with the Γ point. In all it took 65 relaxations and 60 bands in r²SCAN. r²SCAN's barrier is from single points on the deciding structures, at 520 eV with one mean-value k-point. Those runs were made earlier, and aren't among the times below.", "known_error": "It missed 10 loosely measured barriers of interstitials, most in nitrides, by 0.43 eV on average (at worst 1.15 too low).", "barrier_eV": 0.03}, {"method": "HSE06", "program": "dft", "how": "r²SCAN's value, plus the change from r²SCAN to HSE06 in self-consistent single points, in 126 sites at 520 eV with one mean-value k-point.", "known_error": "With its own structures it did about as well as r²SCAN on those.", "barrier_eV": 0.04}, {"method": "RPA+ on r²SCAN's orbitals", "program": "dft", "how": "r²SCAN's value, plus the change from r²SCAN to exact exchange with random-phase correlation and a local short-range correction, evaluated once on r²SCAN's orbitals. That is for the whole cell of 126 sites at 500 eV, without the cores' correlation, at the one k-point (½, ½, 0).", "known_error": "It wasn't checked on this sort of defect, and was no nearer than r²SCAN to other guests' measured barriers. Another k-point moved its change by up to 0.24 eV in a test with a small gap, and by 0.03 or less in four others.", "doubts": ["Some of these results are doubtful; see the notes after them."], "barrier_eV": 0.03, "each_run_with_its_scf": ["24.1 minutes on 32 vCPUs, with 25 GiB", "25.6 minutes on 32 vCPUs, with 25 GiB"], "notes_on_the_results": {"doubts": ["In this method r²SCAN's two structures are level within 0.03 eV, so they probably aren't its own minimum and saddle, and its own barrier may be higher."]}}, {"method": "RPA+ on HSE06's orbitals", "program": "dft", "how": "HSE06's value, plus the change from HSE06 to exact exchange with random-phase correlation and a local short-range correction, evaluated once on HSE06's orbitals. That is for the whole cell of 126 sites at 500 eV, without the cores' correlation, at the one k-point (½, ½, 0).", "known_error": "It wasn't checked on this sort of defect, and was no nearer than r²SCAN to other guests' measured barriers. Other k-points moved its change by up to 0.05 eV in five hops in Si and Ge.", "doubts": ["Some of these results are doubtful; see the notes after them."], "barrier_eV": 0.03, "each_run_with_its_scf": ["27.6 minutes on 32 vCPUs, with 32 GiB", "32.6 minutes on 32 vCPUs, with 32 GiB"], "notes_on_the_results": {"doubts": ["In this method r²SCAN's two structures are level within 0.03 eV, so they probably aren't its own minimum and saddle, and its own barrier may be higher."]}}, {"method": "CCSD(T) embedded in RPA+", "program": "dft", "how": "The value in RPA+ on HSE06's orbitals, plus the change when coupled cluster with singles, doubles and perturbative triples replaces it for 84 electrons on and around 1 Ga, 9 N and 6 Si, in the same cell and at the same k-point. It keeps about 8 to 11 virtual natural orbitals for each occupied one, with an MP2 correction for more. The rest of the crystal stays in RPA+.", "known_error": "It wasn't checked on this sort of defect, and was no nearer than r²SCAN to other guests' measured barriers. A larger region or more virtual orbitals moved it by up to 0.03 eV in five simple closed-shell hops.", "barrier_eV": 0.04, "each_run_with_its_scf_and_rpa": ["146.3 minutes on 60 vCPUs, with 51 GiB", "120.3 minutes on 60 vCPUs, with 51 GiB"]}], "warnings_in_those_runs": {"correlation_precision": "With these settings, the correlated method runs partly below double precision."}, "structures": {"about": "r²SCAN's places in the smaller cell, in Å, of the atoms near the change, at the minimum and then at the saddle, where like atoms are paired by nearness. The saddle needn't lie beside the minimum, so the arrows needn't show a single hop, and an atom's periodic image may be nearer to the guest than the place that is shown. A star marks CCSD(T)'s region.", "unit_cell_ang": [[7.605, 0.0, 0.0], [-3.803, 6.587, 0.0], [0.0, 0.0, 2.906]], "supercell_ang": [[0.0, 0.0, 8.717], [0.0, 13.173, 0.0], [-11.408, -6.587, 0.0]], "atoms": ["Ga* 0.00 0.00 0.00 → 0.00 0.00 -0.71", "N* 1.07 -2.24 0.02 → 1.06 -2.21 0.01", "N* 1.40 2.06 0.02 → 1.39 2.03 0.01", "N* -2.49 0.19 0.02 → -2.45 0.19 0.01", "N* 2.39 -0.19 -1.42 → 2.44 -0.19 -1.42", "N* -1.03 2.17 -1.42 → -1.06 2.22 -1.42", "N* -1.37 -1.97 -1.42 → -1.39 -2.02 -1.42", "Si* 2.49 -1.18 0.02 → 2.49 -1.17 0.03", "Si* -2.27 -1.56 0.02 → -2.27 -1.56 0.03", "Si* -0.22 2.75 0.02 → -0.23 2.75 0.03", "N* 2.38 -0.19 1.45 → 2.38 -0.20 1.46", "N* -1.37 -1.97 1.45 → -1.37 -1.96 1.46", "N* -1.03 2.17 1.45 → -1.02 2.17 1.46", "Si* -2.47 1.17 -1.44 → -2.49 1.18 -1.44", "Si* 2.24 1.56 -1.44 → 2.26 1.57 -1.44", "Si* 0.22 -2.72 -1.44 → 0.22 -2.74 -1.44", "Si 0.22 -2.72 1.48 → 0.22 -2.69 1.47", "Si 2.24 1.56 1.48 → 2.22 1.54 1.47", "Si -2.47 1.17 1.48 → -2.44 1.16 1.47", "N -2.39 0.21 -2.88 → -2.38 0.20 -2.87", "N 1.37 1.97 -2.88 → 1.36 1.96 -2.87", "N 1.01 -2.17 -2.88 → 1.01 -2.16 -2.87"]}, "run_times": ["r²SCAN single point, in the DFT code, 2 runs (127 atoms): 11 s each on 16 vCPUs (AMD EPYC).", "HSE06 single point, in the DFT code, 2 runs (127 atoms): 55 to 66 s each on 16 vCPUs (AMD EPYC).", "RPA+ single point on r²SCAN's orbitals, in the DFT code, 2 runs (127 atoms): 1,446 to 1,540 s each on 32 vCPUs (AMD EPYC).", "RPA+ single point on HSE06's orbitals, in the DFT code, 2 runs (127 atoms): 1,660 to 1,960 s each on 32 vCPUs (AMD EPYC).", "CCSD(T) within RPA+ single point on HSE06's orbitals, in the DFT code, 2 runs (127 atoms): 7,219 to 8,778 s each on 60 vCPUs (Intel Xeon)."]}